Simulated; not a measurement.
{"formula": "TaPtTe5", "space_group": "Cmcm", "property": "Seebeck coefficient against doping and temperature", "of": {"carriers": "holes"}, "method": {"name": "Boltzmann equation at a constant relaxation time, on r²SCAN's bands with spin–orbit coupling and without rVV10", "program": "The DFT code and BoltzTraP2 26.3.1", "known_error": "In our tests on six undoped semimetals at 300 K, it had the wrong sign in four, and missed the measured coefficients by 9 to 177 μV/K. In later tests with the DFT code on ScAs and WSi₂, whose bands overlap by over 1 eV, it had the right signs, and missed their small coefficients by up to 7 μV/K. Our only test on a doped crystal whose bands overlap by over 0.1 eV in r²SCAN was Cu₃SbSe₄, which is really a semiconductor, and there it missed measured coefficients by up to 340 μV/K. Our checks add no k-points between the lines that a note describes, so a value can occasionally be off by several times what they show, above all where many bands cross near an edge, as in a supercell."}, "notes": ["Each mass is that of one parabolic band with as many holes and the same conductivity or Seebeck coefficient. Those are of the holes alone, and count the undoped crystal's own among them. The Seebeck mass is null where no such band was found.", "The values without an axis are for grains of all orientations side by side.", "While one sign of carrier conducts, the coefficient depends on how the relaxation time changes with energy, and not on its length. The second set of values has scattering in proportion to the density of states, which in doped crystals missed measurements by more, nearly always falling short, and sometimes had the wrong sign. Among undoped semimetals it had the measured sign in CoSi, NbP, NbAs, TaAs and ScAs, but on r²SCAN's bands not in Fe₂VAl.", "Doping only moves the Fermi level in the static crystal's bands, which is crude at 10²¹ per cm³. Phonon drag and polarons are left out, and whether the crystal can be so doped or so heated isn't calculated."], "caution": "Some of these results are doubtful; see the notes after them.", "structure": {"cell": {"a": 3.746, "b": 13.607, "c": 15.502}, "sites": [["Pt", "4a", 0, 0, 0], ["Ta", "4c", 0, 0.4898, 0.25], ["Te", "4c", 0, 0.8334, 0.25], ["Te", "8f", 0, 0.0999, 0.1483], ["Te", "8f", 0, 0.3918, 0.0806]], "relaxed_in": "r²SCAN+rVV10", "starting_structure": "a calculated one from the Materials Project"}, "values": {"net_doping_per_cm3": [1e+18, 1e+19, 1e+20, 1e+21], "seebeck_coefficient_microvolt_per_K": {"300 K": [3, 3, 3, 0], "600 K": [6, 5, 5, 1], "900 K": [7, 7, 7, 2]}, "seebeck_coefficient_with_scattering_by_density_of_states_microvolt_per_K": {"300 K": [0, 0, -1, -17], "600 K": [-3, -3, -5, -22], "900 K": [-5, -5, -6, -22]}, "seebeck_coefficient_by_axis_microvolt_per_K": {"a": {"300 K": [5, 5, 5, 0], "600 K": [10, 10, 9, 1], "900 K": [15, 15, 14, 4]}, "b": {"300 K": [22, 22, 21, 21], "600 K": [42, 42, 42, 42], "900 K": [60, 60, 60, 59]}, "c": {"300 K": [-4, -4, -4, -2], "600 K": [-8, -8, -8, -6], "900 K": [-15, -15, -14, -11]}}, "conductivity_over_relaxation_time_1e18_per_ohm_m_s": {"300 K": [140, 140, 140, 150], "600 K": [140, 140, 140, 150], "900 K": [140, 140, 140, 140]}, "conductivity_over_relaxation_time_by_axis_1e18_per_ohm_m_s": {"a": {"300 K": [280, 280, 280, 300], "600 K": [280, 280, 280, 290], "900 K": [270, 270, 270, 280]}, "b": {"300 K": [14, 14, 15, 21], "600 K": [15, 15, 15, 21], "900 K": [15, 15, 16, 21]}, "c": {"300 K": [130, 130, 130, 130], "600 K": [130, 130, 130, 130], "900 K": [140, 140, 140, 130]}}, "undoped_seebeck_coefficient_microvolt_per_K": {"300 K": 3, "600 K": 6, "900 K": 7}, "undoped_seebeck_coefficient_with_scattering_by_density_of_states_microvolt_per_K": {"300 K": 0, "600 K": -3, "900 K": -4}, "undoped_seebeck_coefficient_by_axis_microvolt_per_K": {"a": {"300 K": 5, "600 K": 10, "900 K": 15}, "b": {"300 K": 22, "600 K": 42, "900 K": 60}, "c": {"300 K": -4, "600 K": -8, "900 K": -15}}, "undoped_conductivity_over_relaxation_time_1e18_per_ohm_m_s": {"300 K": 140, "600 K": 140, "900 K": 140}, "undoped_conductivity_over_relaxation_time_by_axis_1e18_per_ohm_m_s": {"a": {"300 K": 280, "600 K": 280, "900 K": 270}, "b": {"300 K": 14, "600 K": 15, "900 K": 15}, "c": {"300 K": 130, "600 K": 130, "900 K": 140}}, "undoped_carriers_of_each_sign_per_cm3": {"300 K": 2.4e+21, "600 K": 2.4e+21, "900 K": 2.5e+21}, "fermi_level_below_the_valence_band_top_eV": {"300 K": [0.85, 0.85, 0.86, 0.97], "600 K": [0.85, 0.85, 0.86, 0.97], "900 K": [0.84, 0.84, 0.85, 0.96]}, "conductivity_mass_in_electron_masses": {"300 K": [0.75, 0.75, 0.77, 0.9], "600 K": [0.77, 0.77, 0.78, 0.92], "900 K": [0.8, 0.8, 0.81, 0.94]}, "seebeck_mass_in_electron_masses": {"300 K": [0.41, 0.41, 0.38, null], "600 K": [0.45, 0.44, 0.42, 0.23], "900 K": [0.46, 0.46, 0.44, 0.3]}, "highest_power_factor_over_relaxation_time_1e10_W_per_m_K2_s": {"300 K": null, "600 K": 0.43, "900 K": 0.73}, "doping_at_that_power_factor_per_cm3": {"300 K": null, "600 K": 1e+17, "900 K": 1e+17}, "seebeck_coefficient_at_that_power_factor_microvolt_per_K": {"300 K": null, "600 K": 6, "900 K": 7}, "overlap_of_these_bands_eV": 2.03}, "ground_state": {"method": "r²SCAN+rVV10", "program": "dft", "energy_above_hull_meV_per_atom": 0, "magnetic_order": "none"}, "notes_on_the_results": {"notes": ["The undoped crystal's own electrons and holes change the coefficient by 10 μV/K or more up to 10²¹ per cm³ at 300 K, up to 10²¹ at 600 K and up to 10²¹ at 900 K, and the second set's often at heavier doping and lower temperature too. Those values hang on the overlap, and on giving electrons and holes the same relaxation time. r²SCAN can close a real gap.", "The bands have an overlap of 2.03 eV, against an overlap of 1.92 eV without spin–orbit coupling. A narrow gap or an overlap can change much with the method, and these results with it.", "The sums count the calculated bands' states within 1.2 eV of the band edges, with BoltzTraP2's limit on the Fermi function's argument (fd._FD_XMAX) set to 60. For the second set, our script finds the mean squared velocity at each energy in bins of 0.005 meV, on up to eight randomly shifted k-meshes.", "BoltzTraP2 interpolated the bands from 2,519 k-points that symmetry leaves distinct, and misses further points in and around the overlap by about 2 meV. The crystal's lattice planes lie up to 15.5 Å apart, so each k-point near a band edge was put on a line of 16 across the zone, at right angles to those planes. As a check, the sums were repeated with lines of half as many, and with a Fourier series that is smoother from one line to the next, and on a coarser mesh of the interpolated bands, each time with other random shifts. That changes the given tables of Seebeck coefficients and conductivities by 3% or less, with a coefficient's size taken as at least 86 μV/K and at most 500. Any that it changes by over 5%, or doesn't give, is null, as is an axis's coefficient wherever its conductivity is. So is any mass or power factor that rests on one, or itself changes by over 10%, or whose best doping isn't settled.", "If the real crystal has a gap, even HSE06 may leave it too narrow or closed, since the structure was relaxed without one, which can move the bonds that set it.", "The undoped values hang on the overlap, and the coefficient above all on the assumption that electrons and holes have the same relaxation time. At 600 and 900 K the two sets disagree even in its sign, so the bands alone don't settle it.", "The highest power factor is sought among the dopings of 10¹⁷ to 10²¹ per cm³ that give the coefficient the carriers' own sign, and leave the Fermi level within 0.5 eV of the overlap. At 600 and 900 K it is still rising at one of those limits. At 600 and 900 K its coefficient is under 100 μV/K in size, so the carriers' own conduction of heat would leave a poor thermoelectric."]}, "run_times": {"this_property": ["r²SCAN single point (14 atoms, 24 k-points): 10 s on 4 vCPUs (AMD EPYC).", "r²SCAN single point (14 atoms, 324 k-points): 14 s on 16 vCPUs (AMD EPYC).", "r²SCAN single point with band energies (14 atoms, 225 k-points, bands at 130 k-points): 23 s on 16 vCPUs (AMD EPYC).", "r²SCAN+SOC single point with band energies, 6 runs (14 atoms, 160 k-points): from 58 s (bands at 32 k-points) to 2.3 min (bands at 123 k-points) on 16 vCPUs (AMD EPYC), summing to 11 min.", "r²SCAN+SOC single point with band energies, 11 runs (14 atoms, 160 k-points): from 2.4 min (bands at 169 k-points) to 9.8 min (bands at 168 k-points) on 16 vCPUs (Intel Xeon), summing to 48 min.", "BoltzTraP2, band interpolation and Boltzmann transport, 4 runs (14 atoms, 23 bands): from 1.8 min to 4.3 min (both of those: 2,519 irreducible k-points) on 4 vCPUs, summing to 12 min.", "Together these used 17 vCPU-hours."]}}